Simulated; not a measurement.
{"formula": "KMg(NH)(NH2)", "space_group": "Pnma", "property": "relaxed structure and formation energy", "method": {"name": "r²SCAN", "program": "dft", "known_error": "On compounds other than oxides and halides in our tests, it missed measured formation enthalpies by 0.06 eV per atom and volumes by 1.6% on average. Its competing phases and elements may have used any of our builds. Put on one zero, their energies agreed within 0.13 meV per atom in nine of ten, but about one magnetic run in fifty ended in another state."}, "notes": ["The hull is built from a list of measured and predicted phases of these elements, in the same method. Most of those were relaxed by a learned potential and then loosely by DFT, which in a few left the potential's cell as it was.", "The formation energy leaves out zero-point energy, which matters with so much hydrogen, and in our tests those of compounds rich in N–H bonds lay 0.06 to 0.19 eV per atom below their measured enthalpies.", "A label such as N1 counts that element's sites, in the structure's order.", "The formation energy is relative to bcc K, hcp Mg, N₂ molecules and H₂ molecules.", "Our list of phases has no other structure of this formula, so none was compared.", "The gap in r²SCAN is typically 20 to 30% too narrow, by our tests."], "values": {"formation_energy_eV_per_atom": -0.583, "energy_above_hull_meV_per_atom": 0, "cohesive_energy_eV_per_atom": 3.32, "band_gap_eV": 2.34, "gap_is_direct": true, "least_direct_gap_eV": 2.34, "density_g_per_cm3": 1.86, "volume_Å3_per_atom": 12.03, "magnetic_order": "none", "dimensions_of_bonding": 3, "is_polar": false, "nearest_neighbours_Å": {"N–H": 1.02, "Mg–N": 2.07, "K–N": 2.94}, "neighbours": {"K": "7 N at 2.94 to 3.32 Å [1 more N at 3.87 Å]", "Mg": "4 N (1 at 2.07 and 3 at 2.09 Å) [MgN₄, with angles of 95, 112, 121 and 122°]", "N1": "2 H at 1.02 Å (102° apart), 1 Mg at 2.07 Å and 4 K (2 at 2.94 and 2 at 3.32 Å)", "N2": "1 H at 1.02 Å, 3 Mg at 2.09 Å and 3 K (1 at 3.01 and 2 at 3.06 Å)", "H1": "1 N at 1.02 Å", "H2": "1 N at 1.02 Å, facing 1 N at 2.93 Å (N–H···N 129°, beyond van der Waals contact)"}, "shortest_distances_of_other_pairs_Å": {"Mg–Mg": 2.83, "K–Mg": 3.42, "K–K": 3.65}, "lowest_mixture_of_other_formulas": [{"formula": "K2Mg(NH2)4", "space_group": "P2_1/c", "share_of_atoms": 0.536, "formation_energy_eV_per_atom": -0.515, "structure_is_from": "the Materials Project"}, {"formula": "KNH2", "space_group": "P2_1/m", "share_of_atoms": 0.286, "formation_energy_eV_per_atom": -0.421, "structure_is_from": "the Materials Project"}, {"formula": "Mg3N2", "space_group": "Ia-3", "share_of_atoms": 0.179, "formation_energy_eV_per_atom": -0.922, "structure_is_from": "the Materials Project"}], "energy_above_that_mixture_meV_per_atom": -22}, "measured": ["Measured at 298 K: a = 9.350 Å, b = 3.663 Å and c = 9.890 Å (doi:10.1016/j.ijhydene.2014.03.073 http://dx.doi.org/10.1016/j.ijhydene.2013.10.131; COD 1513213). That crystal had deuterium in place of hydrogen. The relaxed volume is 0.6% smaller. In the measured cell, the relaxed fractional coordinates put every atom within 0.24 Å of its measured place.", "Measured: volume 12.10 Å³/atom (298 K, diffraction)."], "structure": {"cell": {"a": 9.435, "b": 3.649, "c": 9.783}, "sites": [["K", "4c", 0.2369, 0.25, 0.171], ["Mg", "4c", 0.4619, 0.25, 0.8959], ["N", "4c", 0.007, 0.25, 0.8108], ["N", "4c", 0.1245, 0.25, 0.4584], ["H", "4c", 0.2327, 0.25, 0.4597], ["H", "8d", 0.0431, 0.0328, 0.8659]], "relaxed_in": "r²SCAN", "before_relaxation": {"source": "a calculated one from the Open Quantum Materials Database", "space_group": "P2_12_12_1", "cell": {"a": 3.644, "b": 9.171, "c": 9.765}, "sites": [["K", "4a", 0.0058, 0.0295, 0.3442], ["Mg", "4a", 0.0047, 0.2841, 0.8935], ["N", "4a", 0.0038, 0.1239, 0.0475], ["N", "4a", 0.0088, 0.2266, 0.6888], ["H", "4a", 0.0099, 0.0116, 0.0522], ["H", "4a", 0.1971, 0.6686, 0.8579], ["H", "4a", 0.2377, 0.194, 0.6358]]}}, "notes_on_the_results": {"notes": ["DFT reaches this structure both by itself and after a learned potential has taken the relaxation's first steps. No distortion of lower symmetry was looked for, except any that an order of spins or orbitals brings, so the crystal may be unstable against one.", "The crystal's relaxation began in space group P2_12_12_1 with 28 atoms in the primitive cell, and ended within 0.03 Å of the higher symmetry of space group Pnma.", "Through its 4 N, Mg shares edges with 2 Mg, and corners with 2 Mg (Mg–N–Mg 122°). That count leaves out K.", "No moments survive from a start with parallel spins.", "The band gap is direct, at Γ."]}, "run_times": {"relaxation_and_ground_state": ["The learned potential PET-MAD, first guess at the structure, which DFT may not use (28 atoms): 13 s on 4 vCPUs (AMD EPYC).", "r²SCAN single point, 2 runs (28 atoms, 32 k-points, spin-polarised): 35 to 73 s each on 4 vCPUs (Intel Xeon).", "r²SCAN single point (28 atoms, 126 k-points): 9 s on 16 vCPUs (Intel Xeon).", "r²SCAN relaxation, 2 runs (28 atoms, 32 k-points): 21 s (12 steps) and 25 s (11 steps) on 16 vCPUs (Intel Xeon).", "r²SCAN relaxation (28 atoms, 20 k-points, 5 steps): 29 s on 4 vCPUs (Intel Xeon).", "r²SCAN single point with band energies (28 atoms, 32 k-points, bands at 66 k-points): 7 s on 16 vCPUs (AMD EPYC).", "r²SCAN single point with band energies (28 atoms, 32 k-points, bands at 4 k-points): 18 s on 4 vCPUs (Intel Xeon).", "Together these used 28 vCPU-minutes."]}}